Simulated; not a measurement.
{"formula": "C16H13IN2S", "space_group": "P-1", "property": "effective masses", "method": {"name": "r²SCAN+rVV10 without spin–orbit coupling or phonons, as the bare bands' conductivity masses, averaged over each edge's carriers at 300 K", "program": "The DFT code and BoltzTraP2 26.3.1"}, "notes": ["A carrier's mass is the harmonic mean over directions.", "The distance to the next band is the least at one k-point, among the states within 0.1 eV of the edge.", "A density-of-states mass gives the effective density of states at 300 K, and can lie under the conductivity mass where a band isn't parabolic.", "Spin–orbit coupling on its heavy atoms can change the masses markedly.", "Values are capped at 50 mₑ. A heavier mass is only rough, and the interpolation's noise can make it far too light.", "Coordinates of k are in the reciprocal axes of the conventional cell.", "The remaining notes are on the crystal's structure and ground state.", "In a crystal of molecules, the gap in r²SCAN+rVV10 was typically 35 to 45% narrower than by G₀W₀ in our tests.", "With spin–orbit coupling a gap in r²SCAN+rVV10 is usually too narrow, so it needn't be nearer the real one than the gap without."], "structure": {"cell": {"a": 7.41, "b": 9.622, "c": 11.459, "alpha": 91.19, "beta": 106.23, "gamma": 110.37}, "sites": [["C", "2i", 0.0237, 0.3169, 0.0078], ["C", "2i", 0.0247, 0.1931, 0.1886], ["C", "2i", 0.1005, 0.3188, 0.1338], ["C", "2i", 0.1281, 0.9353, 0.8829], ["C", "2i", 0.1266, 0.81, 0.0647], ["C", "2i", 0.1535, 0.0831, 0.3754], ["C", "2i", 0.1727, 0.3173, 0.4], ["C", "2i", 0.2035, 0.9371, 0.0107], ["C", "2i", 0.2497, 0.1392, 0.4953], ["C", "2i", 0.3509, 0.3868, 0.6216], ["C", "2i", 0.3493, 0.6333, 0.8557], ["C", "2i", 0.3851, 0.7329, 0.77], ["C", "2i", 0.36, 0.0788, 0.0692], ["C", "2i", 0.3995, 0.1802, 0.9844], ["C", "2i", 0.4565, 0.6755, 0.9793], ["C", "2i", 0.4704, 0.1239, 0.1933], ["H", "2i", 0.0834, 0.4156, 0.966], ["H", "2i", 0.1221, 0.9753, 0.3283], ["H", "2i", 0.1551, 0.4234, 0.3838], ["H", "2i", 0.1836, 0.8096, 0.1628], ["H", "2i", 0.2211, 0.4173, 0.1898], ["H", "2i", 0.2331, 0.5224, 0.8246], ["H", "2i", 0.2485, 0.3561, 0.6771], ["H", "2i", 0.298, 0.6988, 0.6738], ["H", "2i", 0.3155, 0.0894, 0.5705], ["H", "2i", 0.3703, 0.4995, 0.5992], ["H", "2i", 0.4283, 0.5987, 0.0458], ["H", "2i", 0.4965, 0.3788, 0.6678], ["H", "2i", 0.4442, 0.0471, 0.2602], ["N", "2i", 0.1074, 0.1964, 0.3169], ["N", "2i", 0.2611, 0.2846, 0.508], ["S", "2i", 0.2494, 0.1034, 0.8345], ["I", "2i", 0.194, 0.7102, 0.4012]], "relaxed_in": "r²SCAN+rVV10", "starting_structure": "a measured one from the Crystallography Open Database"}, "values": {"electron_mass_mₑ": 6.6, "electron_masses_by_direction_mₑ": {"at 26° from the normal to the bc plane": 3.2, "at 7° from [1−1−1]": 9.3, "at 11° from [01−1]": 30}, "electron_density_of_states_mass_mₑ": 6.3, "effective_density_of_conduction_states_at_300_K_per_cm3": 4e+20, "conduction_bottom_at": "zone-boundary point k = (0.5, 0, 0)", "distance_to_the_next_conduction_band_eV": 0.2, "hole_mass_mₑ": 16, "hole_masses_by_direction_mₑ": {"along a": 5.8, "at 11° from the normal to the ac plane": "over 50", "at 4° from the normal to the ab plane": "over 50"}, "hole_density_of_states_mass_mₑ": 11, "effective_density_of_valence_states_at_300_K_per_cm3": 9e+20, "valence_top_at": "zone-boundary point k = (0, 0, 0.5)", "distance_to_the_next_valence_band_eV": 0.02}, "ground_state": {"method": "r²SCAN+rVV10", "program": "dft", "energy_above_hull_meV_per_atom": 195, "magnetic_order": "none"}, "notes_on_the_results": {"notes": ["Holes, whose edge lies at the zone-boundary point k = (0, 0, 0.5): 5.83 mₑ along a, 79 at 11° from the normal to the ac plane and 220 at 4° from the normal to the ab plane, with a harmonic mean of 15.9. Their density-of-states mass, with all bands and valleys, is 10.9 mₑ. At the edge's own wavevector, the next band lies 0.06 eV lower. Among the states within 0.1 eV of the edge, that vertical distance falls to about 0.02 eV."], "on_the_method": {"known_error": "We have no test on crystals of molecules or on bands as narrow as its electrons' and holes', whose masses depend strongly on the functional, and whose real carriers often hop as small polarons."}}, "run_times": {"this_property": ["r²SCAN+rVV10 single point with band energies, 4 runs (66 atoms, 12 k-points): from 19 s (bands at 50 k-points) to 1.9 min (bands at 320 k-points) on 16 vCPUs (Intel Xeon), summing to 5.0 min.", "BoltzTraP2, band interpolation and Boltzmann transport (66 atoms, 10 bands, 306 irreducible k-points): 3 s on 4 vCPUs (Intel Xeon).", "Together these used 80 vCPU-minutes."]}}